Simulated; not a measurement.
{"formula": "Cs4Ni3F10", "space_group": "Cmce", "property": "orbital make-up of the electronic states", "method": {"name": "r²SCAN+U (U = 2.4 eV on Ni), with Löwdin's projections of the states", "program": "our DFT code", "known_error": "In our tests on eleven compounds of Cr to Ni, VASP's U, which acts on other orbitals than our DFT code's, gave the d states 1 to 9 points more of the valence edge, in one made the lowest empty state another band's, and moved the d states' centre up by up to 0.4 eV and the anion's p down by up to 0.6 in the five where those were compared, while another choice of orbitals often changes a share by 10 to 60% of itself."}, "notes": ["Our DFT code projects the states on free atoms' orbitals, made orthogonal by Löwdin's method, and our own script averages over energy, so counts and shares are approximate.", "A shell's centre is the mean energy of the middle 80% of its filled states, over all its element's atoms, and its marks are the means around their 10% and 90% points. Its count includes its share of the bonds, so a formally empty shell has one too.", "What a shell has below the lowest energy that is counted, as in the 2s bands of N, O and F, is left out, so its count can be short.", "Energies are from the valence-band top, and states are counted down to −12 eV, or −17 for Cs 5p. A shell may have gaps between its marks, so its centre is a mean and needn't be a level. Weight in a distant band can pull a mark far out, and the centre too.", "The U lowers the filled states of the shell that it acts on and raises the empty ones, so these figures depend on its size.", "The shares of the highest filled and the lowest empty state are means over any states that are degenerate with them. Those within 0.3 eV can differ, since a flatter band nearby can outweigh that state.", "The rest of the states lies in shells that aren't named, such as most elements' outer s, or in no orbital, as between the atoms. Most metals' empty p shells aren't projected on, so their neighbours' counts and shares take in part of that weight.", "The empty d shell of Cs isn't projected on, so the other atoms' shares take in part of that weight.", "These states are calculated without spin–orbit coupling, which would split Cs 5p.", "The remaining notes are on the crystal's structure and ground state.", "In our tests on five chlorides and bromides, the gap in r²SCAN with a U was up to 1.5 eV too narrow. We have tested no fluoride, whose gap may be several eV too narrow.", "r²SCAN+U can choose the wrong magnetic order, or give one to a crystal that really has none."], "structure": {"cell": {"a": 6.146, "b": 14.472, "c": 13.717}, "sites": [["Cs", "8f", 0, 0.0467, 0.3609], ["Cs", "8f", 0, 0.2457, 0.1123], ["Ni", "4a", 0, 0, 0], ["Ni", "8f", 0, 0.1172, 0.8461], ["F", "8e", 0.25, 0.3883, 0.25], ["F", "8f", 0, 0.0264, 0.1437], ["F", "8f", 0, 0.2489, 0.3507], ["F", "16g", 0.2135, 0.0987, 0.9612]], "relaxed_in": "r²SCAN+U (U = 2.4 eV on Ni)", "starting_structure": "a measured one from the Crystallography Open Database"}, "values": {"filled_shells": {"Cs 5p": {"electrons_per_atom": 6.0, "centre_eV": -5.65, "lower_mark_eV": -6.1, "upper_mark_eV": -4.1}, "Ni 3d": {"electrons_per_atom": 8.2, "centre_eV": -1.69, "lower_mark_eV": -4.5, "upper_mark_eV": -0.2}, "F 2p": {"electrons_per_atom": 5.8, "centre_eV": -2.4, "lower_mark_eV": -4.5, "upper_mark_eV": -0.7}}, "shares_within_0.3_eV_of_the_valence_band_top_percent": {"Ni 3d": 63, "F 2p": 36, "the rest": 1}, "shares_within_0.3_eV_of_the_conduction_band_bottom_percent": {"Ni 3d": 88, "F 2p": 9, "the rest": 3}, "shares_of_the_highest_filled_state_percent": {"Ni 3d": 63, "F 2p": 36, "the rest": 2}, "shares_of_the_lowest_empty_state_percent": {"Ni 3d": 88, "F 2p": 7, "the rest": 5}}, "ground_state": {"method": "r²SCAN+U", "program": "our DFT code", "energy_above_hull_meV_per_atom": 0, "magnetic_order": "antiferromagnetic"}, "notes_on_the_results": {"notes": ["The highest energy at which Cs 5p holds most of the states is −5.30 eV, and the next band begins 0.35 eV above that."]}, "run_times": {"this_property": ["Our DFT code, r²SCAN+U single point with density of states (34 atoms, 75 k-points, 400-point k-mesh for the density of states, spin-polarised): 4.3 min on 16 vCPUs (AMD EPYC)."]}}